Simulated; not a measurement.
{"formula": "OsSe2", "space_group": "Pa-3", "property": "the formation energy and the cohesive energy", "method": {"name": "the RPA on formation and cohesion, starting from the crystal as relaxed in r²SCAN", "program": "VASP 6.6.1", "as_run": ["VASP calculated the energy by the RPA, with exact exchange, on r²SCAN's orbitals, for the structure that r²SCAN relaxed, and moved no atom."], "by_quantity": ["formation energy, cohesive energy: RPA"], "in_general": "Exact exchange plus correlation in the random-phase approximation (RPA), on r²SCAN's orbitals, for the relaxed crystal, its elements and most free atoms, without vibrations. It takes metals and magnets. In our tests it missed 41 measured formation enthalpies by 0.05 eV per atom on average, and r²SCAN by 0.07. Twelve light insulators' cohesive energies were 0.1 to 0.4 eV per atom below the measurements in Goldzak et al. (2022). VASP gives the exchange and correlation energies. In a second check, our DFT code repeats them for the crystal and most elements, but no free atom. Our own scripts combine and extrapolate runs with several cutoffs, k-meshes, boxes and frozen cores.", "caveats": ["The error is judged from the changes with the k-mesh and from tests against a second program. The cohesive energy's error also has an allowance for the free atoms, which is largest, and partly a guess, for an open d shell. Both errors leave out the RPA's own error.", "The RPA's orbitals, r²SCAN's and not PBEsol's, were chosen here partly because they matched measured energies and volumes slightly better, in tests that may have included this crystal."]}, "notes": ["VASP calculated the energy by the RPA, with exact exchange, on r²SCAN's orbitals, for the structure that r²SCAN relaxed, and moved no atom.", "The exact exchange has a correction for the frozen outer core of Se, from separate runs with and without those shells in the valence.", "The error is judged from the changes with the k-mesh and from tests against a second program. The cohesive energy's error also has an allowance for the free atoms, which is largest, and partly a guess, for an open d shell. Both errors leave out the RPA's own error. Between two forms of one formula the elements cancel, which usually leaves an error of 0.01 to 0.025 eV per atom. The calculations went as far as 64 k-points for OsSe₂, with reduced cutoffs on the finest mesh."], "structure": {"cell": {"a": 5.976}, "sites": [["Os", "4a", 0, 0, 0], ["Se", "8c", 0.3784, 0.3784, 0.3784]], "relaxed_in": "r²SCAN", "starting_structure": "a measured one from the Crystallography Open Database"}, "values": {"formation_energy_by_the_RPA_in_eV_per_atom": -0.29, "cohesive_energy_by_the_RPA_in_eV_per_atom": 4.76}, "notes_on_the_results": {"notes": ["Formation energy by the RPA: −0.29 ± 0.03 eV per atom, from hcp Os (space group P6_3/mmc) and trigonal Se (space group P3_121), whose energies were found beforehand. Solid Os and Se are as r²SCAN+rVV10 relaxed them.", "r²SCAN itself gives a formation energy of −0.269 eV per atom.", "Cohesive energy by the RPA: 4.76 ± 0.21 eV per atom, from free atoms, without zero-point motion. For comparison, it gives 8.7 ± 0.6 for hcp Os and 2.37 for trigonal Se, in eV per atom.", "r²SCAN itself gives a cohesive energy of 4.66 eV per atom. On the same structure as the RPA, exact exchange alone gives 1.2 eV per atom. All of these leave out spin–orbit coupling, which lowers a free atom of Os, whose shell is open. That alone would make a measured cohesive energy lower."], "on_the_method": {"uncertainty_of_the_calculation": {"formation energy": "0.03 eV per atom", "cohesive energy": "0.21 eV per atom"}}}, "run_times": {"this_calculation": ["Choice of k-meshes: 1 s on 4 vCPUs (AMD EPYC).", "VASP, r²SCAN ground state (12 atoms, 12×12×12 k-mesh): 4.5 min on 16 vCPUs (AMD EPYC).", "VASP, RPA@r²SCAN total energy with its ground state (12 atoms, 2×2×2 k-mesh, 400 eV cutoff, all bands, 267 eV response cutoff): 60 min on 32 vCPUs (AMD EPYC).", "VASP, EXX@r²SCAN energy with its ground state, 2 runs (12 atoms, 2×2×2 k-mesh): 48 s to 2.4 min each on 16 vCPUs (AMD EPYC).", "VASP, RPA@r²SCAN total energy at reduced cutoffs with its ground state (12 atoms, 2×2×2 k-mesh, 320 eV cutoff, bands to 205 eV, 140 eV response cutoff): 5.1 min on 16 vCPUs (AMD EPYC).", "VASP, RPA@r²SCAN total energy at reduced cutoffs with its ground state, 2 runs (12 atoms, 320 eV cutoff, bands to 205 eV, 140 eV response cutoff): 20 min (3×3×3 k-mesh) and 94 min (4×4×4 k-mesh) on 32 vCPUs.", "Together these used 96 vCPU-hours."]}}